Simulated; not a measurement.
{"reaction": "SbMe3 + HF → SbMe2F + CH4", "what": "Exchange of Me in trimethylantimony with HF, in the gas", "ligands": {"Me": "methyl"}, "about": "Each species is calculated as one uncharged molecule in vacuum, in its lowest form found, whatever its form in a real solid, liquid or vapour. Molecules are chosen to fill series, and some have never been made.", "series": ["Exchange of Me in MMe3 with HF, in the gas", "Exchange of X in SbX3 with HF, in the gas", "Exchange of Me in SbMe3 with a co-reactant, in the gas"], "method": {"program": "The DFT code, in Gaussian basis sets, with all electrons and scalar relativity (X2C).", "structures": "Shapes, conformers and spins were searched with the learned potential OrbMol-v2. The lowest few of each spin were then relaxed in PBE0-D3(BJ), which also gave the harmonic vibrations. That used x2c-TZVPPall on C and H, and the energies' basis on other atoms.", "energies": "Single points on those structures, each with a search for lower electronic states, in x2c-TZVPPall (quadruple zeta from K on) with added diffuse functions, and with no counterpoise correction. Open shells are unrestricted, and so is a singlet where that lowers it. Each species has the spin that is lowest in ωB97M-V, which is the main method. ωB97M(2) is a double hybrid.", "CCSD(T)": "On restricted Hartree–Fock orbitals, in x2c-TZVPPall, plus MP2's change on going to x2c-QZVPPall with added diffuse functions. Hf to Hg instead have cc-pwCVTZ-PP and cc-pwCVQZ-PP, with core potentials. The valence is correlated, with any shells just under it, and the rest is frozen. It isn't extrapolated to a complete basis.", "thermal_terms": "An ideal gas at 1 bar, of rigid rotors with PBE0-D3(BJ)'s unscaled harmonic vibrations. The entropy of modes under about 100 cm⁻¹ is damped by Grimme's formula. Only one conformer counts, so entropies and free energies of floppy molecules are rough. All the methods share these terms, and the spin–orbit shift.", "charges_and_bond_orders": "Intrinsic charges and spin populations come from the DFT code's own form of intrinsic atomic orbitals, and bond orders are Wiberg–Mayer indices in similar orbitals.", "spin_orbit_coupling": "Its shift is that of self-consistent two-component PBE0, in a triple-zeta basis with spin–orbit core potentials on heavy atoms. A light degenerate radical has its first-order lowering instead, and a free F, Cl or Br atom has its hydride's shift plus that lowering (an atom's from the DFT code's built-in PBE atom)."}, "check_against_measurements": "This reaction counts as unchecked, as the check had too few cases like it. On 30 measured exchange enthalpies (nearly all the mean, per ligand, of replacing all of a centre's halides, methyls or hydrides with HF or water), ωB97M-V is off by a mean of 5 kJ/mol (11%), and passes the marks that were set beforehand.", "check_of_the_search": "Of 139 random reactions that were searched again, with 2.5 times the effort and other random starts, 0 of 263 species and 2 of 32 saddles came out over 4 kJ/mol lower. The largest fall in a barrier was 41 kJ/mol (13%). The reaction enthalpies moved by a mean of 0.1 kJ/mol (0.04%). That leaves out 1 whose repeat hadn't ended.", "products_less_reactants": {"enthalpy_at_298_K_kJ_per_mol": {"ωB97M-V": -85.0, "PBE0-D3(BJ)": -76.8, "r²SCAN-D4": -91.9, "ωB97M(2)": -82.7, "CCSD(T)": -73.1}, "agreement": "The 5 values agree on its sign. They span 19 kJ/mol, or 22% of ωB97M-V's.", "its_parts_kJ_per_mol": {"ωB97M-V electronic energy": -86.1, "spin–orbit shift": 0.1, "PBE0-D3(BJ) zero-point energy": 2.0, "heating to 298 K": -1.1}, "PBE0-D3(BJ)_entropy_at_298_K_J_per_mol_K": 7, "ωB97M-V_Gibbs_energy_at_1_bar_kJ_per_mol": {"298 K": -87, "500 K": -88, "700 K": -88}, "D3(BJ)_dispersion's_part_of_PBE0's_value_kJ_per_mol": 5.3}, "barrier": {"path": "One step, in the reactant's spin, in which one molecule of the co-reactant binds to the centre, and passes a hydrogen to the leaving ligand's donor atom. No other mechanism was searched, and one may be faster. Any complex of the two reactants isn't calculated here. Where a Lewis acid meets a base such as NH3 or H2O, the barrier from their complex can be higher by 100 kJ/mol or more.", "search": "It's the lowest found in 16 tries with the learned potential OrbMol-v2, refined in PBE0-D3(BJ). Only the potential's own saddle, which lies close by, was followed downhill to both sides.", "check_against_measurements": "This kind of step is unchecked, as the check had no such case. A check on 9 measured activation energies (of β-hydride elimination from alkyls of B, Al and Ga, and of the decay of SiH4, Si2H6 and GeH4) missed its marks, as only 5 gave a saddle in PBE0. With ωB97M-V added for such saddles, 9 of the same cases give one, and ωB97M-V is off by a mean of 10 kJ/mol (6.3%), and most on Si2H6, whose saddle lies under its products. Its changes between like molecules are 83% off, and too few are clear for a verdict.", "from_the_separate_reactants_to_the_saddle_without_tunnelling": {"enthalpy_at_298_K_kJ_per_mol": {"ωB97M-V": 123.3, "PBE0-D3(BJ)": 118.3, "r²SCAN-D4": 104.0, "ωB97M(2)": 131.6, "CCSD(T)": 140.2}, "agreement": "The 5 values agree on its sign. They span 36 kJ/mol, or 29% of ωB97M-V's.", "its_parts_kJ_per_mol": {"ωB97M-V electronic energy": 132.3, "spin–orbit shift": -0.2, "PBE0-D3(BJ) zero-point energy": -3.6, "heating to 298 K": -5.2}, "PBE0-D3(BJ)_entropy_at_298_K_J_per_mol_K": -135, "ωB97M-V_Gibbs_energy_at_1_bar_kJ_per_mol": {"298 K": 163, "500 K": 191, "700 K": 218}, "D3(BJ)_dispersion's_part_of_PBE0's_value_kJ_per_mol": -5.4}, "saddle_in_PBE0-D3(BJ)": {"imaginary_wavenumber_cm⁻¹": 1013, "breaking": [{"bond": "F–H", "length_Å": 1.259, "order": 0.28}, {"bond": "Sb–C", "length_Å": 2.507, "order": 0.38}], "forming": [{"bond": "C–H", "length_Å": 1.294, "order": 0.5}, {"bond": "Sb–F", "length_Å": 2.319, "order": 0.21}], "moving_hydrogen's_intrinsic_charge_e": 0.32, "centre's_intrinsic_charge_e": 1.04, "atoms_Å": "Sb 0.000 0.000 0.000; C -1.314 -0.755 1.505; H -0.754 -1.434 2.148; H -2.131 -1.296 1.035; H -1.688 0.078 2.102; C 1.116 1.118 1.496; H 0.492 1.977 1.761; H 2.061 1.486 1.098; H 1.298 0.529 2.395; C 2.054 -1.425 0.184; H 2.176 -1.437 1.264; H 2.469 -2.355 -0.224; H 2.629 -0.615 -0.261; F -0.206 -2.199 -0.709; H 0.929 -1.869 -0.276"}}, "rates": {"method": "Transition-state theory for this one path, with no tunnelling or recrossing, for a free precursor molecule in 100 Pa of the co-reactant. It's capped where the step or its reverse would outrun the collisions of hard spheres 5 Å across. Where the two bind by over about 90 kJ/mol, most of the precursor can be held as their complex, and reacts more slowly than this. It's the forward rate alone, in the high-pressure limit, so a small molecule at a reactor's pressure can be far slower, and a surface far faster. The rates aren't checked against measurements, and an error of 10 kJ/mol changes one 8-fold at 300 °C. The methods share their entropies, whose error can be tenfold too, and isn't in the spread.", "200 °C": {"log10_of_the_rate_per_s": {"ωB97M-V": -10.7, "PBE0-D3(BJ)": -10.1, "r²SCAN-D4": -8.6, "ωB97M(2)": -11.6, "CCSD(T)": -12.6}, "spread_across_methods_in_powers_of_ten": 4.0, "in_ωB97M-V": {"set_by": "the saddle", "ΔH_kJ_per_mol": 123, "log10_of_the_prefactor_of_exp(−ΔH/RT)_per_s": 2.9}}, "300 °C": {"log10_of_the_rate_per_s": {"ωB97M-V": -8.2, "PBE0-D3(BJ)": -7.8, "r²SCAN-D4": -6.5, "ωB97M(2)": -9.0, "CCSD(T)": -9.8}, "spread_across_methods_in_powers_of_ten": 3.3, "in_ωB97M-V": {"set_by": "the saddle", "ΔH_kJ_per_mol": 123, "log10_of_the_prefactor_of_exp(−ΔH/RT)_per_s": 3.0}}, "400 °C": {"log10_of_the_rate_per_s": {"ωB97M-V": -6.5, "PBE0-D3(BJ)": -6.1, "r²SCAN-D4": -5.0, "ωB97M(2)": -7.2, "CCSD(T)": -7.8}, "spread_across_methods_in_powers_of_ten": 2.8, "in_ωB97M-V": {"set_by": "the saddle", "ΔH_kJ_per_mol": 123, "log10_of_the_prefactor_of_exp(−ΔH/RT)_per_s": 3.0}}}, "species": [{"species": "SbMe3", "name": "trimethylantimony", "formula": "C3H9Sb", "spin": "singlet", "starts_relaxed": {"by the learned potential": 16, "by DFT, until clearly higher": 1}, "in_PBE0-D3(BJ)": {"bonds_to_the_centre": [{"ligand": "Me", "count": 3, "distances_Å": {"Sb–C": 2.156}, "bond_order": 0.95, "relaxed_force_constant_N_per_m": 210, "ligand's_intrinsic_charge_e": -0.25}], "angles_degrees": {"C–Sb–C": [95]}, "centre's_charge_e": {"intrinsic": 0.74, "Bader": 1.08}, "dipole_moment_D": 0.66, "highest_filled_level_eV": -6.41, "orbital_gap_eV": 6.23, "zero_point_energy_kJ_per_mol": 284.7, "entropy_at_298_K_J_per_mol_K": 355, "strongest_harmonic_infrared_bands_[cm⁻¹,km/mol]": [[527, 54], [827, 64], [1454, 25], [3056, 45], [3156, 43]], "atoms_Å": "Sb 0.000 0.000 0.000; C -1.309 -0.888 1.465; H -0.750 -1.105 2.375; H -1.729 -1.813 1.069; H -2.125 -0.204 1.695; C 0.855 1.424 1.374; H 0.124 2.201 1.599; H 1.731 1.889 0.924; H 1.144 0.922 2.297; C 1.568 -1.456 0.265; H 1.766 -1.599 1.327; H 1.268 -2.406 -0.179; H 2.476 -1.111 -0.230"}}, {"species": "HF", "name": "hydrogen fluoride", "formula": "HF", "smiles": "F", "spin": "singlet"}, {"species": "SbMe2F", "name": "fluorodimethylantimony", "formula": "C2H6FSb", "spin": "singlet", "starts_relaxed": {"by the learned potential": 16, "by DFT, until clearly higher": 1}, "in_PBE0-D3(BJ)": {"bonds_to_the_centre": [{"ligand": "Me", "count": 2, "distances_Å": {"Sb–C": 2.141}, "bond_order": 0.94, "relaxed_force_constant_N_per_m": 215, "ligand's_intrinsic_charge_e": -0.24}, {"ligand": "F", "count": 1, "distances_Å": {"Sb–F": 1.931}, "bond_order": 0.6, "relaxed_force_constant_N_per_m": 339, "ligand's_intrinsic_charge_e": -0.61}], "angles_degrees": {"C–Sb–C": [94], "C–Sb–F": [94]}, "centre's_charge_e": {"intrinsic": 1.1, "Bader": 1.43}, "dipole_moment_D": 2.71, "highest_filled_level_eV": -7.06, "orbital_gap_eV": 6.08, "zero_point_energy_kJ_per_mol": 194.1, "entropy_at_298_K_J_per_mol_K": 349, "strongest_harmonic_infrared_bands_[cm⁻¹,km/mol]": [[532, 47], [593, 81], [746, 19], [834, 21], [1458, 16]], "atoms_Å": "Sb 0.000 0.000 0.000; C 0.823 -1.366 -1.429; H 1.572 -0.866 -2.041; H 0.018 -1.738 -2.061; H 1.291 -2.201 -0.904; C -1.522 -1.360 0.646; H -1.061 -2.204 1.162; H -2.213 -0.862 1.325; H -2.061 -1.718 -0.231; F -1.141 0.870 -1.292"}}, {"species": "CH4", "name": "methane", "formula": "CH4", "smiles": "C", "spin": "singlet"}], "run_times": ["search over shapes, conformers and spins, with the learned potential OrbMol-v2, 4 runs (2 to 13 atoms): 10 to 61 s each on 4 vCPUs (AMD EPYC).", "PBE0-D3(BJ) relaxations and vibrations, in the DFT code, 4 runs (2 to 13 atoms): 4 to 120 s each on 4 vCPUs (AMD EPYC).", "single points in four functionals, with PBE0's charges and bond orders, in the DFT code, 4 runs (2 to 13 atoms): 9 to 77 s each on 4 vCPUs (AMD EPYC).", "PBE0 single points without and with spin–orbit coupling, in the DFT code, 5 runs (2 to 15 atoms): 3 to 12 s each on 4 vCPUs (AMD EPYC).", "CCSD(T) in a triple-zeta basis, and MP2 in a quadruple-zeta one, in the DFT code, 3 runs (10 to 15 atoms): 24 to 94 s each on 16 vCPUs (AMD EPYC).", "CCSD(T) in a triple-zeta basis, and MP2 in a quadruple-zeta one, in the DFT code, 2 runs (2 to 5 atoms): 3 to 5 s each on 4 vCPUs (AMD EPYC).", "search for the saddle point, with the learned potential OrbMol-v2 (15 atoms): 253 s on 4 vCPUs (AMD EPYC).", "PBE0-D3(BJ) saddle search and vibrations, in the DFT code (15 atoms): 77 s on 8 vCPUs (AMD EPYC).", "single points in four functionals, with PBE0's charges and bond orders, in the DFT code (15 atoms): 83 s on 8 vCPUs (AMD EPYC)."]}